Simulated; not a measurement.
{"material": "Ru on ZnSe(001)", "family": "semiconductors under one contact", "design": {"semiconductor": "ZnSe", "face": "(001)", "contact": "Ru"}, "name": "Ru on ZnSe(001)", "semiconductor": "ZnSe", "semiconductor_face": "(001)", "contact": "Ru", "contact_structure": "hcp", "contact_space_group": "P6_3/mmc", "spin": "none, so any magnetic order is left out", "terminating_element": null, "segregated_element": null, "method": "Periodic cells of alternating semiconductor and contact, each with two interfaces and its own orientation of the contact, which takes the strain. The learned potential PET-MAD chose each cell's endings and arrangement. Our DFT code then relaxed all but the semiconductor's middle in r²SCAN (PAW, 480 eV). A barrier joins r²SCAN's Fermi level to the bulk's HSE06 band edges through the electrostatic potential in that middle, with spin–orbit coupling in the valence edge. It and the interface energy are means of the cell's two interfaces. The interface energy is against the bulk semiconductor and the strained contact, whose strain energy is the learned potential's, at the chemical potentials given, and against the pure element for any added atoms. A relaxation has settled once its forces are under 0.12 eV/Å and the next step promises under 0.03 eV, or once they are under 0.35 eV/Å and two steps have gained under 0.03 eV.", "check_against_measurements": {"summary": "The calculated electron barriers were compared with 84 published values, for cleanly laid metals and a few silicides on 16 semiconductors, and their difference between two semiconductors under one contact was 0.42 eV off (root mean square), or 0.38 eV without two partly finished cases. Diamond, SiC, GaN and ZnO were then set aside, as their barriers had been 0.6 to 1.2 eV off in separate checks of changing the contact, and on the other eleven it was 0.30 eV off, against 0.58 eV for predicting none, with barriers that were 0.16 eV too low on average, and nearly 0.4 eV on ZnS, ZnTe and CdTe. The difference between two contacts on one III–V crystal was worse than predicting none, and so was that between two nitrides or other such compounds on Si or Ge. On Ge, counting a later comparison, six of the seven contacts that were calculated under 0.35 eV measure 0.49 to 0.60. The ordered alloys, InAs, GaSb, AlSb, AlP, BP, BAs, BeTe, CdSe, the polar faces of CdS, compound contacts on any of these but Si and Ge, hole barriers, interface energies and the effect of changing the face are unchecked.", "properties": {"electron barrier": {"bar": "missed, with an error in a change of 0.42 eV, against a bar of 0.40 and 1.50 for predicting no change, once two partly finished cases are counted", "least_change_taken_as_resolved": "0.45 eV"}}, "failed": {"a barrier's change between two contacts on one III–V crystal": "an error in a change of 0.22 eV, against a bar of 0.40 and 0.17 for predicting no change", "a barrier's change between two nitrides or other such compounds on Si or Ge": "an error in a change of 0.36 eV, against a bar of 0.40 and 0.26 for predicting no change"}}, "notes": ["every interface is clean and at 0 K; the search lets the outer 3 to 4 Å of each crystal mix, which for a reactive metal can take up most or all of the contact, as that may be only 11 Å thick", "the search is short and can miss the lowest arrangement, and the barriers have no image lowering or band bending", "VASP supplied the band edges' small steps from the k-mesh to the true extrema, and the spin–orbit shift", "the k-mesh is shifted to leave out the zone's centre, so states at a band's very edge aren't sampled; a negative barrier means that the Fermi level lies in the band, and its size is rough"], "caution": "Some of these results are doubtful; see the notes after them.", "electron_barrier_eV": 1.56, "hole_barrier_eV": 0.73, "hse06_band_gap_eV": 2.29, "interface_energy_J_per_m2": 1.74, "values_are": "means over the cells", "cells_without_a_result": 0, "barrier_standard_error_eV": 0.24, "barrier_standard_error_is": "from these cells' scatter", "chemical_potentials_against_the_elements_eV": {"Zn": -0.85, "Se": -0.85, "Ru": 0.0}, "cells": [{"contact_face": "(0001)", "contact_strains_percent": [2.7, -1.2], "area_angstrom2": 96.3, "formula": "Ru120Se54Zn46", "electron_barrier_eV": 1.66, "hole_barrier_eV": 0.63, "interface_energy_J_per_m2": 1.72, "rough_electron_barriers_at_the_semiconductors_upper_and_lower_faces_from_the_field_in_its_middle_eV": [1.87, 1.45], "k_mesh": [4, 2, 1], "largest_force_eV_per_angstrom": 0.066, "relaxation_settled": true, "thickest_mixed_layer_angstrom": 0.0, "contact_atoms": 120, "contact_atoms_over_3.6_angstrom_from_the_semiconductors": 90, "structure_from_the_learned_potential": {"lattice_angstrom": [[-8.015, 0.0, 0.0], [-4.007, -12.022, 0.0], [-0.203, 2.292, 41.018]], "species": ["Ru", "Ru", "Ru", "Ru", "Ru", "Ru", "Ru", "Ru", "Ru", "Ru", "Ru", "Ru", "Ru", "Ru", "Ru", "Ru", "Ru", "Ru", "Ru", "Ru", "Ru", "Ru", "Ru", "Ru", "Ru", "Ru", "Ru", "Ru", "Ru", "Ru", "Se", "Se", "Se", "Se", "Se", "Se", "Zn", "Zn", "Zn", "Zn", "Zn", "Se", "Se", "Se", "Se", "Se", "Se", "Zn", "Zn", "Zn", "Zn", "Zn", "Zn", "Se", "Se", "Se", "Se", "Se", "Se", "Zn", "Zn", "Zn", "Zn", "Zn", "Zn", "Se", "Se", "Se", "Se", "Se", "Se", "Zn", "Zn", "Zn", "Zn", "Zn", "Zn", "Se", "Se", "Se", "Se", "Se", "Se", "Zn", "Zn", "Zn", "Zn", "Zn", "Zn", "Se", "Se", "Se", "Se", "Se", "Se", "Zn", "Zn", "Zn", "Zn", "Zn", "Zn", "Se", "Se", "Se", "Se", "Se", "Se", "Zn", "Zn", "Zn", "Zn", "Zn", "Zn", "Se", "Se", "Se", "Se", "Se", "Se", "Zn", "Zn", "Zn", "Zn", "Se", "Zn", "Se", "Se", "Se", "Se", "Se", "Ru", "Ru", "Ru", "Ru", "Ru", "Ru", "Ru", "Ru", "Ru", "Ru", "Ru", "Ru", "Ru", "Ru", "Ru", "Ru", "Ru", "Ru", "Ru", "Ru", "Ru", "Ru", "Ru", "Ru", "Ru", "Ru", "Ru", "Ru", "Ru", "Ru", "Ru", "Ru", "Ru", "Ru", "Ru", "Ru", "Ru", "Ru", "Ru", "Ru", "Ru", "Ru", "Ru", "Ru", "Ru", "Ru", "Ru", "Ru", "Ru", "Ru", "Ru", "Ru", "Ru", "Ru", "Ru", "Ru", "Ru", "Ru", "Ru", "Ru", "Ru", "Ru", "Ru", "Ru", "Ru", "Ru", "Ru", "Ru", "Ru", "Ru", "Ru", "Ru", "Ru", "Ru", "Ru", "Ru", "Ru", "Ru", "Ru", "Ru", "Ru", "Ru", "Ru", "Ru", "Ru", "Ru", "Ru", "Ru", "Ru", "Ru"], "cartesian_positions_angstrom": [[-9.526, -11.427, -15.263], [-6.839, -11.42, -15.261], [-1.505, -1.784, -15.242], [-4.184, -11.363, -15.23], [-6.844, -1.771, -15.231], [-9.534, -6.618, -15.199], [-2.851, -4.174, -15.206], [-8.195, -4.177, -15.204], [-4.208, -6.594, -15.18], [-8.177, -8.983, -15.193], [-4.174, -1.781, -15.21], [-6.831, -6.598, -15.157], [-10.872, -8.985, -15.17], [-5.505, -4.208, -15.155], [-5.521, -8.962, -15.128], [-8.179, -10.621, -13.246], [-8.179, -0.959, -13.209], [-10.856, -10.624, -13.191], [-2.821, -5.751, -13.149], [-2.816, -0.951, -13.184], [-5.508, -0.946, -13.178], [-5.504, -10.616, -13.159], [-8.249, -5.744, -13.137], [-9.507, -8.224, -13.139], [-6.87, -3.32, -13.147], [-1.474, -3.339, -13.118], [-4.156, -3.333, -13.086], [-6.912, -8.226, -12.957], [-4.128, -8.244, -12.937], [-5.522, -5.73, -12.903], [-7.108, -6.474, -11.188], [-4.122, -1.688, -11.206], [-3.945, -6.538, -11.174], [-8.143, -2.318, -11.197], [-4.108, -9.963, -11.145], [-8.162, -9.552, -11.12], [-1.685, -4.922, -10.96], [-5.639, -3.989, -10.893], [-2.125, -1.926, -9.631], [-6.138, -9.884, -9.587], [-10.12, -9.926, -9.329], [-2.004, -4.109, -8.645], [-6.041, -0.122, -8.594], [-5.962, -3.929, -8.556], [-10.032, -7.768, -8.468], [-5.994, -7.861, -8.415], [-6.041, -11.957, -8.372], [-7.964, -4.038, -7.203], [-4.053, -4.08, -7.141], [-8.023, -7.998, -7.084], [-11.916, -12.022, -7.052], [-8.167, -12.022, -7.05], [-3.991, -8.01, -7.063], [-8.017, -5.972, -5.672], [-8.021, -2.045, -5.702], [-4.003, -6.001, -5.636], [-3.998, -2.046, -5.693], [-8.027, -10.015, -5.651], [-4.002, -10.023, -5.642], [-6.011, -10.018, -4.25], [-6.011, -6.011, -4.25], [-10.018, -10.018, -4.25], [-2.004, -6.011, -4.25], [-2.004, -2.004, -4.25], [-6.011, -2.004, -4.25], [-6.011, -8.014, -2.834], [-6.011, -4.007, -2.834], [-10.018, -8.014, -2.834], [-2.004, -4.007, -2.834], [-2.004, 0.0, -2.834], [-6.011, 0.0, -2.834], [0.0, 0.0, -1.417], [-4.007, -8.014, -1.417], [-4.007, 0.0, -1.417], [-8.014, -8.014, -1.417], [-8.014, -4.007, -1.417], [-4.007, -4.007, -1.417], [-4.007, -10.018, 0.0], [-4.007, -6.011, 0.0], [-8.014, -10.018, 0.0], [-8.014, -6.011, 0.0], [-8.014, -2.004, 0.0], [-4.007, -2.004, 0.0], [-6.011, -2.004, 1.417], [-10.018, -10.018, 1.417], [-2.004, -2.004, 1.417], [-6.011, -10.018, 1.417], [-6.011, -6.011, 1.417], [-2.004, -6.011, 1.417], [-6.011, 0.0, 2.834], [-10.018, -8.014, 2.834], [-2.004, 0.0, 2.834], [-6.011, -8.014, 2.834], [-6.011, -4.007, 2.834], [-2.004, -4.007, 2.834], [-4.007, -4.007, 4.25], [-4.007, 0.0, 4.25], [-8.014, -4.007, 4.25], [0.0, 0.0, 4.25], [-4.007, -8.014, 4.25], [-8.014, -8.014, 4.25], [-4.03, -1.994, 5.632], [-7.999, -10.026, 5.725], [-8.016, -1.991, 5.599], [-4.009, -10.01, 5.674], [-3.97, -6.019, 5.66], [-7.978, -6.033, 5.666], [-2.003, -2.041, 6.986], [-6.042, -1.987, 7.064], [-9.964, -6.009, 7.137], [-5.949, -6.103, 7.129], [-10.027, -9.952, 7.178], [-5.948, -9.946, 7.171], [-6.104, -4.035, 8.409], [-10.38, -12.016, 8.441], [-1.704, -3.934, 8.417], [-10.373, -7.937, 8.559], [-2.017, -0.122, 8.575], [-6.29, -8.056, 8.602], [-3.924, -3.836, 9.138], [-8.263, -11.921, 9.368], [-9.709, -7.654, 10.811], [-5.355, -8.143, 10.799], [-4.184, -1.886, 10.931], [-1.599, -0.99, 10.901], [-7.326, -2.592, 11.101], [-8.308, -9.97, 11.119], [-7.126, -5.982, 11.169], [-3.05, -5.207, 11.168], [-4.244, -10.672, 11.187], [-5.736, -1.895, 12.872], [-7.097, -4.267, 12.905], [-4.367, -9.092, 13.047], [-5.726, -6.735, 13.045], [-5.704, -11.488, 13.065], [-9.696, -9.134, 13.061], [-8.427, -6.735, 13.061], [-7.051, -9.151, 13.074], [-3.066, -6.721, 13.072], [-3.042, -1.898, 13.086], [-1.76, -4.326, 13.096], [-8.391, -11.491, 13.103], [-4.361, -4.356, 13.1], [-11.032, -11.512, 13.128], [-8.407, -1.917, 13.119], [-5.757, -3.456, 15.093], [-8.391, -8.296, 15.125], [-3.054, -3.471, 15.13], [-9.732, -5.896, 15.136], [-7.038, -1.103, 15.142], [-7.045, -10.7, 15.143], [-5.704, -8.289, 15.151], [-4.393, -1.109, 15.146], [-4.405, -5.904, 15.138], [-8.376, -3.495, 15.144], [-3.048, -8.303, 15.161], [-9.715, -10.703, 15.162], [-7.062, -5.887, 15.152], [-4.381, -10.694, 15.166], [-1.73, -1.053, 15.176], [-9.722, -9.103, 17.294], [-4.384, -9.11, 17.296], [-11.063, -11.518, 17.291], [-7.056, -9.105, 17.294], [-5.72, -11.503, 17.304], [-8.396, -1.898, 17.29], [-8.388, -11.522, 17.29], [-3.053, -1.897, 17.297], [-1.717, -4.296, 17.287], [-5.723, -1.906, 17.286], [-4.396, -4.288, 17.278], [-3.052, -6.702, 17.288], [-7.052, -4.302, 17.276], [-5.728, -6.703, 17.29], [-8.396, -6.704, 17.282], [-9.727, -10.698, 19.408], [-4.382, -10.694, 19.417], [-7.057, -1.084, 19.413], [-7.057, -10.693, 19.412], [-1.713, -1.083, 19.42], [-8.392, -3.486, 19.414], [-4.388, -1.084, 19.416], [-3.053, -3.487, 19.415], [-9.729, -5.884, 19.412], [-5.722, -3.487, 19.418], [-4.388, -5.88, 19.409], [-3.048, -8.288, 19.414], [-7.059, -5.883, 19.417], [-5.72, -8.288, 19.416], [-8.39, -8.287, 19.414], [-9.728, -9.106, 21.536], [-4.386, -9.102, 21.542], [-11.064, -11.518, 21.539], [-7.054, -9.105, 21.541], [-5.718, -11.515, 21.537], [-8.391, -1.902, 21.549], [-8.391, -11.519, 21.532], [-3.052, -1.9, 21.548], [-1.715, -4.297, 21.556], [-5.721, -1.9, 21.547], [-4.388, -4.301, 21.556], [-3.053, -6.694, 21.541], [-7.057, -4.298, 21.554], [-5.721, -6.692, 21.547], [-8.391, -6.695, 21.543], [-9.722, -10.708, 23.641], [-4.382, -10.686, 23.657], [-7.049, -1.088, 23.669], [-7.056, -10.709, 23.644], [-1.713, -1.087, 23.663], [-8.386, -3.491, 23.694], [-4.391, -1.077, 23.67], [-3.056, -3.489, 23.689], [-9.73, -5.898, 23.666], [-5.726, -3.483, 23.695], [-4.387, -5.888, 23.694], [-3.048, -8.275, 23.651], [-7.052, -5.88, 23.691], [-5.72, -8.265, 23.658], [-8.39, -8.278, 23.649]]}, "structure_relaxed_in_r2scan": {"lattice_angstrom": [[-8.015, 0.0, 0.0], [-4.007, -12.022, 0.0], [-0.213, 2.283, 40.989]], "species": ["Ru", "Ru", "Ru", "Ru", "Ru", "Ru", "Ru", "Ru", "Ru", "Ru", "Ru", "Ru", "Ru", "Ru", "Ru", "Ru", "Ru", "Ru", "Ru", "Ru", "Ru", "Ru", "Ru", "Ru", "Ru", "Ru", "Ru", "Ru", "Ru", "Ru", "Se", "Se", "Se", "Se", "Se", "Se", "Zn", "Zn", "Zn", "Zn", "Zn", "Se", "Se", "Se", "Se", "Se", "Se", "Zn", "Zn", "Zn", "Zn", "Zn", "Zn", "Se", "Se", "Se", "Se", "Se", "Se", "Zn", "Zn", "Zn", "Zn", "Zn", "Zn", "Se", "Se", "Se", "Se", "Se", "Se", "Zn", "Zn", "Zn", "Zn", "Zn", "Zn", "Se", "Se", "Se", "Se", "Se", "Se", "Zn", "Zn", "Zn", "Zn", "Zn", "Zn", "Se", "Se", "Se", "Se", "Se", "Se", "Zn", "Zn", "Zn", "Zn", "Zn", "Zn", "Se", "Se", "Se", "Se", "Se", "Se", "Zn", "Zn", "Zn", "Zn", "Zn", "Zn", "Se", "Se", "Se", "Se", "Se", "Se", "Zn", "Zn", "Zn", "Zn", "Se", "Zn", "Se", "Se", "Se", "Se", "Se", "Ru", "Ru", "Ru", "Ru", "Ru", "Ru", "Ru", "Ru", "Ru", "Ru", "Ru", "Ru", "Ru", "Ru", "Ru", "Ru", "Ru", "Ru", "Ru", "Ru", "Ru", "Ru", "Ru", "Ru", "Ru", "Ru", "Ru", "Ru", "Ru", "Ru", "Ru", "Ru", "Ru", "Ru", "Ru", "Ru", "Ru", "Ru", "Ru", "Ru", "Ru", "Ru", "Ru", "Ru", "Ru", "Ru", "Ru", "Ru", "Ru", "Ru", "Ru", "Ru", "Ru", "Ru", "Ru", "Ru", "Ru", "Ru", "Ru", "Ru", "Ru", "Ru", "Ru", "Ru", "Ru", "Ru", "Ru", "Ru", "Ru", "Ru", "Ru", "Ru", "Ru", "Ru", "Ru", "Ru", "Ru", "Ru", "Ru", "Ru", "Ru", "Ru", "Ru", "Ru", "Ru", "Ru", "Ru", "Ru", "Ru", "Ru"], "cartesian_positions_angstrom": [[-9.517, -11.419, -15.242], [-6.838, -11.407, -15.242], [-1.504, -1.782, -15.234], [-4.18, -11.375, -15.24], [-6.835, -1.769, -15.231], [-9.522, -6.61, -15.182], [-2.849, -4.176, -15.203], [-8.185, -4.187, -15.215], [-4.196, -6.591, -15.189], [-8.181, -8.992, -15.208], [-4.171, -1.787, -15.22], [-6.833, -6.588, -15.168], [-10.865, -8.987, -15.18], [-5.505, -4.215, -15.162], [-5.524, -8.957, -15.128], [-8.18, -10.616, -13.227], [-8.178, -0.974, -13.207], [-10.864, -10.623, -13.2], [-2.8, -5.742, -13.147], [-2.839, -0.954, -13.186], [-5.493, -0.959, -13.178], [-5.491, -10.608, -13.172], [-8.254, -5.737, -13.14], [-9.505, -8.227, -13.138], [-6.874, -3.323, -13.171], [-1.465, -3.353, -13.148], [-4.158, -3.318, -13.089], [-6.9, -8.216, -12.952], [-4.14, -8.277, -12.967], [-5.517, -5.733, -12.929], [-7.092, -6.46, -11.197], [-4.109, -1.663, -11.183], [-3.922, -6.577, -11.207], [-8.132, -2.342, -11.212], [-4.124, -9.996, -11.161], [-8.217, -9.462, -11.136], [-1.693, -4.903, -10.966], [-5.622, -3.971, -10.911], [-2.14, -1.929, -9.581], [-6.168, -9.876, -9.587], [-10.126, -9.936, -9.204], [-1.995, -4.122, -8.652], [-6.049, -0.143, -8.592], [-5.95, -3.925, -8.582], [-10.032, -7.755, -8.46], [-5.99, -7.856, -8.419], [-6.051, -11.941, -8.368], [-7.946, -4.039, -7.202], [-4.054, -4.08, -7.139], [-8.016, -7.997, -7.074], [-11.916, -12.026, -7.032], [-8.184, -12.029, -7.029], [-3.997, -8.012, -7.048], [-8.013, -5.972, -5.676], [-8.02, -2.052, -5.707], [-4.004, -6.0, -5.644], [-3.998, -2.053, -5.697], [-8.027, -10.014, -5.654], [-4.001, -10.024, -5.644], [-6.011, -10.018, -4.25], [-6.011, -6.011, -4.25], [-10.018, -10.018, -4.25], [-2.004, -6.011, -4.25], [-2.004, -2.004, -4.25], [-6.011, -2.004, -4.25], [-6.011, -8.014, -2.834], [-6.011, -4.007, -2.834], [-10.018, -8.014, -2.834], [-2.004, -4.007, -2.834], [-2.004, 0.0, -2.834], [-6.011, 0.0, -2.834], [0.0, 0.0, -1.417], [-4.007, -8.014, -1.417], [-4.007, 0.0, -1.417], [-8.014, -8.014, -1.417], [-8.014, -4.007, -1.417], [-4.007, -4.007, -1.417], [-4.007, -10.018, 0.0], [-4.007, -6.011, 0.0], [-8.014, -10.018, 0.0], [-8.014, -6.011, 0.0], [-8.014, -2.004, 0.0], [-4.007, -2.004, 0.0], [-6.011, -2.004, 1.417], [-10.018, -10.018, 1.417], [-2.004, -2.004, 1.417], [-6.011, -10.018, 1.417], [-6.011, -6.011, 1.417], [-2.004, -6.011, 1.417], [-6.011, 0.0, 2.834], [-10.018, -8.014, 2.834], [-2.004, 0.0, 2.834], [-6.011, -8.014, 2.834], [-6.011, -4.007, 2.834], [-2.004, -4.007, 2.834], [-4.007, -4.007, 4.25], [-4.007, 0.0, 4.25], [-8.014, -4.007, 4.25], [0.0, 0.0, 4.25], [-4.007, -8.014, 4.25], [-8.014, -8.014, 4.25], [-4.03, -1.994, 5.642], [-8.004, -10.02, 5.732], [-8.013, -1.99, 5.599], [-4.006, -10.006, 5.678], [-3.964, -6.018, 5.671], [-7.982, -6.033, 5.674], [-1.998, -2.041, 6.972], [-6.046, -1.981, 7.054], [-9.964, -6.004, 7.142], [-5.951, -6.097, 7.115], [-10.029, -9.946, 7.172], [-5.952, -9.906, 7.147], [-6.115, -4.027, 8.411], [-10.383, -12.009, 8.444], [-1.677, -3.922, 8.437], [-10.371, -7.934, 8.586], [-1.994, -0.109, 8.56], [-6.294, -8.039, 8.62], [-3.917, -3.807, 9.042], [-8.246, -11.938, 9.293], [-9.799, -7.689, 10.855], [-5.28, -8.105, 10.773], [-4.187, -1.852, 10.938], [-1.63, -0.982, 10.885], [-7.318, -2.594, 11.125], [-8.291, -9.957, 11.133], [-7.126, -5.97, 11.175], [-3.092, -5.183, 11.174], [-4.238, -10.668, 11.161], [-5.74, -1.901, 12.906], [-7.107, -4.264, 12.923], [-4.372, -9.104, 13.051], [-5.732, -6.742, 13.054], [-5.695, -11.486, 13.075], [-9.688, -9.134, 13.092], [-8.417, -6.734, 13.075], [-7.065, -9.139, 13.108], [-3.062, -6.7, 13.077], [-3.039, -1.892, 13.094], [-1.78, -4.336, 13.107], [-8.39, -11.483, 13.095], [-4.365, -4.352, 13.122], [-11.054, -11.503, 13.112], [-8.411, -1.909, 13.135], [-5.757, -3.463, 15.108], [-8.395, -8.287, 15.149], [-3.059, -3.467, 15.148], [-9.731, -5.899, 15.133], [-7.043, -1.085, 15.147], [-7.051, -10.706, 15.156], [-5.707, -8.288, 15.153], [-4.387, -1.102, 15.163], [-4.41, -5.9, 15.144], [-8.395, -3.503, 15.147], [-3.052, -8.309, 15.16], [-9.721, -10.715, 15.154], [-7.063, -5.903, 15.164], [-4.38, -10.697, 15.168], [-1.726, -1.059, 15.173], [-9.724, -9.116, 17.273], [-4.386, -9.115, 17.268], [-11.061, -11.523, 17.279], [-7.056, -9.113, 17.285], [-5.717, -11.522, 17.282], [-8.399, -1.908, 17.267], [-8.392, -11.532, 17.274], [-3.05, -1.901, 17.277], [-1.721, -4.303, 17.279], [-5.723, -1.91, 17.255], [-4.394, -4.303, 17.263], [-3.05, -6.717, 17.254], [-7.058, -4.313, 17.247], [-5.724, -6.713, 17.271], [-8.392, -6.709, 17.265], [-9.727, -10.696, 19.398], [-4.385, -10.698, 19.416], [-7.054, -1.084, 19.403], [-7.06, -10.692, 19.404], [-1.711, -1.08, 19.414], [-8.396, -3.486, 19.411], [-4.39, -1.083, 19.419], [-3.056, -3.491, 19.407], [-9.729, -5.886, 19.39], [-5.727, -3.483, 19.414], [-4.386, -5.879, 19.401], [-3.05, -8.287, 19.405], [-7.057, -5.88, 19.422], [-5.722, -8.291, 19.398], [-8.393, -8.286, 19.403], [-9.732, -9.12, 21.517], [-4.394, -9.114, 21.518], [-11.068, -11.527, 21.525], [-7.06, -9.12, 21.532], [-5.724, -11.522, 21.526], [-8.396, -1.909, 21.537], [-8.395, -11.525, 21.514], [-3.057, -1.907, 21.532], [-1.722, -4.305, 21.553], [-5.726, -1.911, 21.534], [-4.396, -4.312, 21.532], [-3.058, -6.707, 21.522], [-7.063, -4.307, 21.523], [-5.725, -6.714, 21.532], [-8.395, -6.708, 21.516], [-9.732, -10.704, 23.647], [-4.387, -10.692, 23.663], [-7.055, -1.085, 23.654], [-7.066, -10.701, 23.652], [-1.724, -1.093, 23.664], [-8.394, -3.492, 23.684], [-4.393, -1.087, 23.671], [-3.062, -3.488, 23.688], [-9.739, -5.891, 23.64], [-5.734, -3.486, 23.685], [-4.396, -5.892, 23.672], [-3.054, -8.284, 23.657], [-7.061, -5.882, 23.676], [-5.73, -8.271, 23.663], [-8.4, -8.277, 23.649]]}}, {"contact_face": "(10-10)", "contact_strains_percent": [4.8, -0.3], "area_angstrom2": 48.2, "formula": "Ru48Se28Zn22", "electron_barrier_eV": 1.93, "hole_barrier_eV": 0.36, "interface_energy_J_per_m2": 1.74, "rough_electron_barriers_at_the_semiconductors_upper_and_lower_faces_from_the_field_in_its_middle_eV": [1.87, 1.99], "k_mesh": [6, 4, 1], "largest_force_eV_per_angstrom": 0.1, "relaxation_settled": true, "thickest_mixed_layer_angstrom": 0.0, "contact_atoms": 48, "contact_atoms_over_3.6_angstrom_from_the_semiconductors": 32, "structure_from_the_learned_potential": {"lattice_angstrom": [[4.007, 4.007, 0.0], [-8.015, 4.007, 0.0], [-4.008, 0.148, 37.948]], "species": ["Ru", "Ru", "Ru", "Ru", "Ru", "Ru", "Ru", "Ru", "Ru", "Ru", "Ru", "Ru", "Ru", "Ru", "Ru", "Ru", "Se", "Se", "Se", "Zn", "Zn", "Se", "Se", "Se", "Zn", "Zn", "Zn", "Se", "Se", "Se", "Zn", "Zn", "Zn", "Se", "Se", "Se", "Zn", "Zn", "Zn", "Se", "Se", "Se", "Zn", "Zn", "Zn", "Se", "Se", "Se", "Zn", "Zn", "Zn", "Se", "Se", "Se", "Zn", "Zn", "Zn", "Se", "Se", "Se", "Zn", "Zn", "Se", "Se", "Se", "Se", "Ru", "Ru", "Ru", "Ru", "Ru", "Ru", "Ru", "Ru", "Ru", "Ru", "Ru", "Ru", "Ru", "Ru", "Ru", "Ru", "Ru", "Ru", "Ru", "Ru", "Ru", "Ru", "Ru", "Ru", "Ru", "Ru", "Ru", "Ru", "Ru", "Ru", "Ru", "Ru"], "cartesian_positions_angstrom": [[-2.98, 2.889, -15.69], [-0.961, 4.905, -15.69], [-3.971, 7.903, -15.647], [-5.978, 5.895, -15.651], [-3.478, 5.405, -14.946], [1.548, 4.384, -14.925], [-5.484, 3.404, -14.93], [-0.468, 2.393, -14.909], [-1.98, 3.911, -13.46], [0.049, 5.881, -13.451], [-6.971, 4.896, -13.379], [-4.987, 6.904, -13.369], [0.422, 3.409, -12.671], [-1.481, 1.493, -12.668], [-2.437, 6.366, -12.637], [-4.413, 4.361, -12.628], [-4.476, 2.356, -11.133], [-4.327, 6.255, -11.11], [0.369, 1.562, -11.11], [-1.909, 3.578, -10.861], [-5.956, 6.042, -8.972], [-2.002, 4.143, -8.565], [2.011, 4.282, -8.508], [-6.032, 3.808, -8.447], [-0.004, 4.032, -7.162], [-3.988, 3.931, -7.148], [3.979, 4.014, -7.036], [-4.008, 5.967, -5.666], [-0.001, 2.04, -5.655], [0.001, 5.992, -5.645], [-2.004, 2.004, -4.25], [-2.004, 6.011, -4.25], [2.004, 2.004, -4.25], [-2.004, 4.007, -2.834], [-6.011, 4.007, -2.834], [2.004, 4.007, -2.834], [0.0, 0.0, -1.417], [0.0, 4.007, -1.417], [-4.007, 4.007, -1.417], [0.0, 2.004, 0.0], [0.0, 6.011, 0.0], [-4.007, 6.011, 0.0], [-2.004, 6.011, 1.417], [2.004, 2.004, 1.417], [-2.004, 2.004, 1.417], [-6.011, 4.007, 2.834], [2.004, 4.007, 2.834], [-2.004, 4.007, 2.834], [0.0, 4.007, 4.25], [-4.007, 4.007, 4.25], [-8.014, 4.007, 4.25], [-0.039, 6.009, 5.657], [-4.006, 6.01, 5.663], [0.038, 2.005, 5.657], [-2.004, 2.001, 7.019], [-2.031, 5.978, 7.151], [2.039, 2.03, 7.152], [2.191, 4.061, 8.496], [-6.047, 4.005, 8.507], [-2.208, 3.948, 8.498], [-0.007, 3.988, 9.158], [-5.94, 4.019, 10.827], [0.189, 5.867, 11.459], [-0.138, 2.21, 11.452], [-2.936, 4.993, 11.577], [2.986, 3.1, 11.581], [-3.016, 7.008, 12.987], [-4.944, 5.087, 12.986], [-1.971, 2.05, 13.058], [0.017, 4.034, 13.083], [-4.48, 2.534, 13.776], [0.53, 1.541, 13.777], [-2.471, 4.533, 13.86], [2.528, 3.554, 13.863], [-5.981, 4.041, 15.28], [1.046, 5.044, 15.357], [-0.989, 3.04, 15.36], [-3.979, 6.046, 15.378], [-3.506, 3.518, 16.073], [-0.441, 0.562, 16.072], [-1.448, 5.57, 16.07], [1.504, 2.512, 16.07], [0.031, 4.044, 17.659], [-2.961, 7.061, 17.636], [-1.975, 2.038, 17.662], [-4.994, 5.032, 17.636], [2.537, 3.539, 18.385], [-4.479, 2.541, 18.409], [0.531, 1.54, 18.407], [-2.475, 4.545, 18.387], [1.032, 5.042, 19.959], [-5.982, 4.044, 19.956], [-0.972, 3.046, 19.964], [-3.974, 6.045, 19.943], [-0.478, 0.535, 20.698], [-3.476, 3.535, 20.699], [1.538, 2.55, 20.7], [-1.465, 5.546, 20.701]]}, "structure_relaxed_in_r2scan": {"lattice_angstrom": [[4.007, 4.007, 0.0], [-8.015, 4.007, 0.0], [-4.012, 0.14, 37.958]], "species": ["Ru", "Ru", "Ru", "Ru", "Ru", "Ru", "Ru", "Ru", "Ru", "Ru", "Ru", "Ru", "Ru", "Ru", "Ru", "Ru", "Se", "Se", "Se", "Zn", "Zn", "Se", "Se", "Se", "Zn", "Zn", "Zn", "Se", "Se", "Se", "Zn", "Zn", "Zn", "Se", "Se", "Se", "Zn", "Zn", "Zn", "Se", "Se", "Se", "Zn", "Zn", "Zn", "Se", "Se", "Se", "Zn", "Zn", "Zn", "Se", "Se", "Se", "Zn", "Zn", "Zn", "Se", "Se", "Se", "Zn", "Zn", "Se", "Se", "Se", "Se", "Ru", "Ru", "Ru", "Ru", "Ru", "Ru", "Ru", "Ru", "Ru", "Ru", "Ru", "Ru", "Ru", "Ru", "Ru", "Ru", "Ru", "Ru", "Ru", "Ru", "Ru", "Ru", "Ru", "Ru", "Ru", "Ru", "Ru", "Ru", "Ru", "Ru", "Ru", "Ru"], "cartesian_positions_angstrom": [[-2.983, 2.901, -15.68], [-0.966, 4.924, -15.688], [-3.973, 7.916, -15.645], [-5.98, 5.905, -15.653], [-3.474, 5.406, -14.964], [1.55, 4.38, -14.921], [-5.474, 3.407, -14.937], [-0.46, 2.402, -14.948], [-1.959, 3.911, -13.455], [0.042, 5.881, -13.432], [-6.966, 4.902, -13.394], [-4.981, 6.902, -13.391], [0.433, 3.4, -12.691], [-1.471, 1.504, -12.705], [-2.455, 6.384, -12.66], [-4.421, 4.374, -12.64], [-4.543, 2.416, -11.123], [-4.325, 6.263, -11.119], [0.362, 1.543, -11.119], [-1.914, 3.46, -10.844], [-5.954, 6.039, -8.855], [-2.001, 4.147, -8.593], [2.012, 4.284, -8.503], [-6.024, 3.795, -8.442], [-0.008, 4.034, -7.148], [-3.982, 3.934, -7.123], [3.98, 4.015, -7.018], [-4.007, 5.967, -5.673], [0.001, 2.045, -5.665], [0.003, 5.991, -5.651], [-2.004, 2.004, -4.25], [-2.004, 6.011, -4.25], [2.004, 2.004, -4.25], [-2.004, 4.007, -2.834], [-6.011, 4.007, -2.834], [2.004, 4.007, -2.834], [0.0, 0.0, -1.417], [0.0, 4.007, -1.417], [-4.007, 4.007, -1.417], [0.0, 2.004, 0.0], [0.0, 6.011, 0.0], [-4.007, 6.011, 0.0], [-2.004, 6.011, 1.417], [2.004, 2.004, 1.417], [-2.004, 2.004, 1.417], [-6.011, 4.007, 2.834], [2.004, 4.007, 2.834], [-2.004, 4.007, 2.834], [0.0, 4.007, 4.25], [-4.007, 4.007, 4.25], [-8.014, 4.007, 4.25], [-0.05, 6.007, 5.663], [-4.005, 6.011, 5.666], [0.048, 2.007, 5.663], [-2.006, 2.001, 6.979], [-2.045, 5.994, 7.145], [2.051, 2.018, 7.141], [2.223, 4.068, 8.49], [-6.043, 4.01, 8.539], [-2.238, 3.943, 8.488], [-0.007, 3.99, 8.845], [-5.97, 4.032, 10.868], [0.199, 5.89, 11.481], [-0.139, 2.201, 11.49], [-2.904, 4.992, 11.589], [2.973, 3.1, 11.591], [-3.03, 6.995, 13.016], [-4.921, 5.098, 13.008], [-1.98, 2.029, 13.068], [0.04, 4.052, 13.063], [-4.482, 2.542, 13.791], [0.537, 1.54, 13.792], [-2.459, 4.529, 13.881], [2.522, 3.553, 13.884], [-5.977, 4.048, 15.276], [1.025, 5.039, 15.369], [-0.965, 3.052, 15.364], [-3.977, 6.042, 15.393], [-3.5, 3.518, 16.088], [-0.447, 0.561, 16.084], [-1.452, 5.575, 16.089], [1.513, 2.516, 16.092], [0.026, 4.039, 17.673], [-2.954, 7.072, 17.658], [-1.967, 2.042, 17.675], [-4.999, 5.023, 17.659], [2.535, 3.541, 18.384], [-4.479, 2.538, 18.408], [0.533, 1.541, 18.406], [-2.476, 4.551, 18.381], [1.026, 5.047, 19.969], [-5.98, 4.037, 19.972], [-0.969, 3.046, 19.972], [-3.975, 6.051, 19.944], [-0.482, 0.53, 20.701], [-3.466, 3.552, 20.704], [1.544, 2.551, 20.703], [-1.479, 5.536, 20.711]]}}, {"contact_face": "(0001)", "contact_strains_percent": [4.8, 0.9], "area_angstrom2": 80.3, "formula": "Ru96Se46Zn40", "electron_barrier_eV": 1.1, "hole_barrier_eV": 1.19, "interface_energy_J_per_m2": 1.77, "k_mesh": [6, 2, 1], "largest_force_eV_per_angstrom": 0.049, "relaxation_settled": true, "thickest_mixed_layer_angstrom": 0.0, "contact_atoms": 96, "contact_atoms_over_3.6_angstrom_from_the_semiconductors": 72, "structure_from_the_learned_potential": {"lattice_angstrom": [[4.007, 4.007, 0.0], [-12.022, 8.015, 0.0], [3.346, -2.704, 41.045]], "species": ["Ru", "Ru", "Ru", "Ru", "Ru", "Ru", "Ru", "Ru", "Ru", "Ru", "Ru", "Ru", "Ru", "Ru", "Ru", "Ru", "Ru", "Ru", "Ru", "Ru", "Ru", "Ru", "Ru", "Ru", "Se", "Se", "Se", "Se", "Se", "Zn", "Zn", "Zn", "Zn", "Zn", "Se", "Se", "Se", "Se", "Se", "Zn", "Zn", "Zn", "Zn", "Zn", "Se", "Se", "Se", "Se", "Se", "Zn", "Zn", "Zn", "Zn", "Zn", "Se", "Se", "Se", "Se", "Se", "Zn", "Zn", "Zn", "Zn", "Zn", "Se", "Se", "Se", "Se", "Se", "Zn", "Zn", "Zn", "Zn", "Zn", "Se", "Se", "Se", "Se", "Se", "Zn", "Zn", "Zn", "Zn", "Zn", "Se", "Se", "Se", "Se", "Se", "Zn", "Zn", "Zn", "Zn", "Zn", "Se", "Se", "Se", "Se", "Se", "Zn", "Zn", "Zn", "Se", "Zn", "Zn", "Se", "Se", "Se", "Se", "Se", "Ru", "Ru", "Ru", "Ru", "Ru", "Ru", "Ru", "Ru", "Ru", "Ru", "Ru", "Ru", "Ru", "Ru", "Ru", "Ru", "Ru", "Ru", "Ru", "Ru", "Ru", "Ru", "Ru", "Ru", "Ru", "Ru", "Ru", "Ru", "Ru", "Ru", "Ru", "Ru", "Ru", "Ru", "Ru", "Ru", "Ru", "Ru", "Ru", "Ru", "Ru", "Ru", "Ru", "Ru", "Ru", "Ru", "Ru", "Ru", "Ru", "Ru", "Ru", "Ru", "Ru", "Ru", "Ru", "Ru", "Ru", "Ru", "Ru", "Ru", "Ru", "Ru", "Ru", "Ru", "Ru", "Ru", "Ru", "Ru", "Ru", "Ru", "Ru", "Ru"], "cartesian_positions_angstrom": [[-7.692, 7.996, -15.255], [1.034, 3.317, -15.257], [-6.998, 5.319, -15.241], [0.319, 6.028, -15.222], [-5.634, 10.034, -15.228], [-0.968, 1.311, -15.221], [-8.329, 10.707, -15.212], [-1.695, 4.013, -15.203], [-4.998, 7.349, -15.2], [-4.28, 4.708, -15.18], [-2.35, 6.659, -15.189], [-10.398, 8.682, -15.187], [-7.182, 9.52, -13.251], [1.459, 4.838, -13.25], [-0.476, 2.877, -13.25], [-9.173, 7.555, -13.203], [-6.614, 6.879, -13.196], [-5.862, 4.245, -13.147], [2.174, 2.233, -13.164], [-1.205, 5.526, -13.136], [-4.489, 8.958, -13.146], [-3.157, 3.496, -13.049], [-3.83, 6.369, -13.018], [0.133, 0.23, -12.984], [-4.286, 4.779, -11.307], [0.388, 5.728, -11.278], [-8.121, 6.458, -11.224], [-8.039, 10.479, -11.217], [0.007, 1.886, -11.102], [-5.332, 7.546, -11.068], [-2.384, 6.972, -10.876], [2.0, 2.147, -9.777], [-6.043, 10.22, -9.621], [-1.907, 2.058, -9.476], [-5.944, 8.029, -8.688], [-2.088, 8.056, -8.689], [-2.012, 4.206, -8.572], [-9.998, 8.194, -8.343], [1.982, 4.012, -8.272], [-4.075, 3.981, -7.262], [-3.929, 7.928, -7.179], [-7.91, 7.954, -7.091], [-0.172, 4.065, -7.015], [-12.013, 8.032, -6.925], [-0.008, 2.045, -5.62], [-8.002, 5.957, -5.714], [-7.98, 9.968, -5.665], [-0.011, 6.073, -5.666], [-4.038, 5.968, -5.713], [-6.011, 10.018, -4.25], [-2.004, 6.011, -4.25], [-6.011, 6.011, -4.25], [2.004, 2.004, -4.25], [-2.004, 2.004, -4.25], [-10.018, 8.014, -2.834], [-2.004, 8.014, -2.834], [-6.011, 8.014, -2.834], [2.004, 4.007, -2.834], [-2.004, 4.007, -2.834], [-4.007, 8.014, -1.417], [0.0, 4.007, -1.417], [-4.007, 4.007, -1.417], [-8.014, 8.014, -1.417], [0.0, 0.0, -1.417], [-8.014, 6.011, 0.0], [0.0, 6.011, 0.0], [-4.007, 6.011, 0.0], [-8.014, 10.018, 0.0], [0.0, 2.004, 0.0], [-2.004, 6.011, 1.417], [2.004, 2.004, 1.417], [-2.004, 2.004, 1.417], [-6.011, 6.011, 1.417], [-6.011, 10.018, 1.417], [-2.004, 8.014, 2.834], [2.004, 4.007, 2.834], [-2.004, 4.007, 2.834], [-6.011, 8.014, 2.834], [-10.018, 8.014, 2.834], [0.0, 4.007, 4.25], [-8.014, 8.014, 4.25], [0.0, 0.0, 4.25], [-4.007, 4.007, 4.25], [-4.007, 8.014, 4.25], [-0.024, 5.996, 5.678], [-7.964, 10.024, 5.651], [0.021, 2.023, 5.684], [-4.032, 6.008, 5.674], [-8.096, 6.004, 5.675], [-6.092, 5.956, 7.032], [-2.021, 1.921, 7.054], [-2.037, 6.024, 7.09], [-9.935, 10.01, 7.091], [-6.053, 10.12, 7.209], [2.302, 4.0, 8.462], [-5.82, 4.006, 8.452], [-6.204, 7.989, 8.496], [-9.955, 8.1, 8.582], [-2.132, 3.965, 8.624], [0.13, 3.723, 9.172], [-3.965, 7.838, 9.288], [-6.778, 7.638, 10.918], [-4.765, 6.113, 10.994], [-9.518, 8.345, 10.939], [-2.995, 4.158, 11.016], [0.593, 2.317, 11.268], [-7.586, 10.415, 11.276], [-4.341, 9.53, 11.305], [-1.417, 6.315, 11.361], [1.579, 5.442, 11.434], [-9.752, 6.644, 12.992], [-4.967, 7.859, 13.013], [-7.748, 8.677, 13.044], [-3.698, 2.666, 13.093], [0.978, 3.859, 13.165], [-0.906, 2.003, 13.192], [-1.668, 4.686, 13.227], [-4.361, 5.3, 13.284], [-10.366, 9.318, 13.286], [-7.0, 5.959, 13.262], [-2.332, 7.346, 13.331], [-8.382, 11.339, 13.332], [-9.203, 8.121, 15.215], [-6.521, 7.594, 15.205], [-4.602, 9.489, 15.211], [-3.208, 4.142, 15.276], [-0.546, 3.535, 15.291], [-7.194, 10.183, 15.253], [-3.919, 6.851, 15.278], [1.453, 5.518, 15.286], [-1.173, 6.203, 15.31], [2.096, 2.845, 15.313], [0.122, 0.876, 15.317], [-5.859, 4.878, 15.325], [-5.009, 7.979, 17.377], [-2.349, 7.305, 17.397], [-7.027, 6.005, 17.355], [-4.313, 5.312, 17.41], [-1.672, 4.646, 17.413], [1.006, 3.981, 17.406], [-8.339, 11.312, 17.388], [-3.658, 2.635, 17.409], [-1.013, 1.975, 17.4], [-10.329, 9.292, 17.394], [-7.682, 8.648, 17.365], [-9.681, 6.632, 17.37], [-3.878, 6.857, 19.5], [-1.201, 6.194, 19.504], [-5.887, 4.861, 19.475], [-3.211, 4.179, 19.512], [-0.537, 3.518, 19.503], [2.133, 2.842, 19.494], [-7.218, 10.19, 19.487], [1.47, 5.516, 19.515], [0.132, 0.846, 19.49], [-9.213, 8.184, 19.491], [-6.553, 7.528, 19.477], [-4.546, 9.526, 19.477], [-5.002, 7.981, 21.592], [-2.325, 7.319, 21.601], [-7.011, 5.98, 21.584], [-4.342, 5.307, 21.606], [-1.659, 4.642, 21.607], [1.009, 3.969, 21.617], [-8.342, 11.323, 21.598], [-3.661, 2.628, 21.618], [-0.986, 1.973, 21.61], [-10.346, 9.31, 21.601], [-7.671, 8.65, 21.605], [-9.68, 6.641, 21.593], [-3.864, 6.866, 23.7], [-1.204, 6.177, 23.706], [-5.903, 4.865, 23.691], [-3.198, 4.184, 23.699], [-0.535, 3.516, 23.724], [2.135, 2.838, 23.703], [-7.211, 10.211, 23.702], [1.497, 5.514, 23.728], [0.134, 0.848, 23.714], [-9.228, 8.186, 23.7], [-6.536, 7.508, 23.693], [-4.541, 9.523, 23.691]]}, "structure_relaxed_in_r2scan": {"lattice_angstrom": [[4.007, 4.007, 0.0], [-12.022, 8.015, 0.0], [3.333, -2.674, 41.001]], "species": ["Ru", "Ru", "Ru", "Ru", "Ru", "Ru", "Ru", "Ru", "Ru", "Ru", "Ru", "Ru", "Ru", "Ru", "Ru", "Ru", "Ru", "Ru", "Ru", "Ru", "Ru", "Ru", "Ru", "Ru", "Se", "Se", "Se", "Se", "Se", "Zn", "Zn", "Zn", "Zn", "Zn", "Se", "Se", "Se", "Se", "Se", "Zn", "Zn", "Zn", "Zn", "Zn", "Se", "Se", "Se", "Se", "Se", "Zn", "Zn", "Zn", "Zn", "Zn", "Se", "Se", "Se", "Se", "Se", "Zn", "Zn", "Zn", "Zn", "Zn", "Se", "Se", "Se", "Se", "Se", "Zn", "Zn", "Zn", "Zn", "Zn", "Se", "Se", "Se", "Se", "Se", "Zn", "Zn", "Zn", "Zn", "Zn", "Se", "Se", "Se", "Se", "Se", "Zn", "Zn", "Zn", "Zn", "Zn", "Se", "Se", "Se", "Se", "Se", "Zn", "Zn", "Zn", "Se", "Zn", "Zn", "Se", "Se", "Se", "Se", "Se", "Ru", "Ru", "Ru", "Ru", "Ru", "Ru", "Ru", "Ru", "Ru", "Ru", "Ru", "Ru", "Ru", "Ru", "Ru", "Ru", "Ru", "Ru", "Ru", "Ru", "Ru", "Ru", "Ru", "Ru", "Ru", "Ru", "Ru", "Ru", "Ru", "Ru", "Ru", "Ru", "Ru", "Ru", "Ru", "Ru", "Ru", "Ru", "Ru", "Ru", "Ru", "Ru", "Ru", "Ru", "Ru", "Ru", "Ru", "Ru", "Ru", "Ru", "Ru", "Ru", "Ru", "Ru", "Ru", "Ru", "Ru", "Ru", "Ru", "Ru", "Ru", "Ru", "Ru", "Ru", "Ru", "Ru", "Ru", "Ru", "Ru", "Ru", "Ru", "Ru"], "cartesian_positions_angstrom": [[-7.669, 7.991, -15.253], [1.052, 3.31, -15.246], [-6.987, 5.311, -15.235], [0.34, 5.99, -15.226], [-5.659, 9.99, -15.228], [-0.982, 1.285, -15.218], [-8.338, 10.665, -15.234], [-1.691, 3.988, -15.202], [-4.99, 7.315, -15.191], [-4.294, 4.665, -15.194], [-2.342, 6.664, -15.169], [-10.378, 8.669, -15.192], [-7.216, 9.528, -13.241], [1.442, 4.835, -13.241], [-0.49, 2.857, -13.258], [-9.19, 7.529, -13.238], [-6.634, 6.877, -13.194], [-5.851, 4.21, -13.157], [2.17, 2.218, -13.183], [-1.193, 5.52, -13.169], [-4.5, 8.951, -13.163], [-3.149, 3.475, -13.044], [-3.83, 6.349, -13.016], [0.126, 0.227, -12.967], [-4.268, 4.765, -11.296], [0.372, 5.71, -11.268], [-8.143, 6.464, -11.242], [-7.985, 10.482, -11.162], [-0.018, 1.879, -11.079], [-5.35, 7.58, -11.082], [-2.447, 7.064, -10.873], [2.003, 2.166, -9.819], [-6.071, 10.233, -9.55], [-1.891, 2.064, -9.456], [-5.937, 8.017, -8.687], [-2.091, 8.06, -8.673], [-2.018, 4.216, -8.559], [-9.984, 8.23, -8.328], [1.967, 4.008, -8.266], [-4.071, 3.981, -7.26], [-3.93, 7.926, -7.166], [-7.903, 7.953, -7.077], [-0.189, 4.065, -7.006], [-12.02, 8.035, -6.934], [-0.008, 2.045, -5.614], [-8.003, 5.955, -5.705], [-7.976, 9.976, -5.66], [-0.012, 6.075, -5.657], [-4.038, 5.967, -5.703], [-6.011, 10.018, -4.25], [-2.004, 6.011, -4.25], [-6.011, 6.011, -4.25], [2.004, 2.004, -4.25], [-2.004, 2.004, -4.25], [-10.018, 8.014, -2.834], [-2.004, 8.014, -2.834], [-6.011, 8.014, -2.834], [2.004, 4.007, -2.834], [-2.004, 4.007, -2.834], [-4.007, 8.014, -1.417], [0.0, 4.007, -1.417], [-4.007, 4.007, -1.417], [-8.014, 8.014, -1.417], [0.0, 0.0, -1.417], [-8.014, 6.011, 0.0], [0.0, 6.011, 0.0], [-4.007, 6.011, 0.0], [-8.014, 10.018, 0.0], [0.0, 2.004, 0.0], [-2.004, 6.011, 1.417], [2.004, 2.004, 1.417], [-2.004, 2.004, 1.417], [-6.011, 6.011, 1.417], [-6.011, 10.018, 1.417], [-2.004, 8.014, 2.834], [2.004, 4.007, 2.834], [-2.004, 4.007, 2.834], [-6.011, 8.014, 2.834], [-10.018, 8.014, 2.834], [0.0, 4.007, 4.25], [-8.014, 8.014, 4.25], [0.0, 0.0, 4.25], [-4.007, 4.007, 4.25], [-4.007, 8.014, 4.25], [-0.016, 5.993, 5.668], [-7.956, 10.023, 5.654], [0.037, 2.02, 5.681], [-4.034, 6.008, 5.664], [-8.102, 6.009, 5.67], [-6.099, 5.961, 7.024], [-2.011, 1.904, 7.04], [-2.035, 6.021, 7.075], [-9.921, 10.01, 7.094], [-6.041, 10.135, 7.228], [2.322, 3.998, 8.463], [-5.82, 4.003, 8.42], [-6.207, 7.995, 8.491], [-10.003, 8.114, 8.608], [-2.142, 3.955, 8.61], [0.128, 3.745, 9.098], [-3.956, 7.78, 9.265], [-6.739, 7.632, 10.93], [-4.756, 6.066, 10.943], [-9.462, 8.295, 10.946], [-2.974, 4.175, 11.014], [0.618, 2.312, 11.271], [-7.55, 10.38, 11.262], [-4.296, 9.478, 11.313], [-1.413, 6.336, 11.349], [1.577, 5.435, 11.465], [-9.721, 6.654, 12.991], [-4.964, 7.839, 13.052], [-7.73, 8.669, 13.08], [-3.706, 2.694, 13.081], [0.985, 3.838, 13.166], [-0.885, 2.026, 13.183], [-1.674, 4.695, 13.241], [-4.368, 5.286, 13.277], [-10.361, 9.311, 13.28], [-6.99, 5.988, 13.278], [-2.328, 7.36, 13.327], [-8.368, 11.338, 13.29], [-9.209, 8.139, 15.214], [-6.522, 7.592, 15.218], [-4.582, 9.516, 15.238], [-3.208, 4.155, 15.265], [-0.529, 3.54, 15.264], [-7.203, 10.209, 15.245], [-3.9, 6.856, 15.278], [1.453, 5.526, 15.277], [-1.188, 6.221, 15.299], [2.127, 2.871, 15.292], [0.1, 0.861, 15.287], [-5.883, 4.877, 15.317], [-5.001, 7.995, 17.346], [-2.328, 7.32, 17.381], [-7.027, 6.004, 17.342], [-4.317, 5.313, 17.382], [-1.661, 4.652, 17.402], [1.013, 3.988, 17.377], [-8.323, 11.319, 17.378], [-3.649, 2.645, 17.368], [-1.01, 1.976, 17.353], [-10.341, 9.31, 17.358], [-7.678, 8.659, 17.358], [-9.68, 6.645, 17.348], [-3.883, 6.865, 19.479], [-1.205, 6.203, 19.488], [-5.887, 4.86, 19.455], [-3.216, 4.183, 19.482], [-0.532, 3.51, 19.476], [2.13, 2.844, 19.465], [-7.215, 10.195, 19.476], [1.467, 5.524, 19.498], [0.13, 0.859, 19.473], [-9.227, 8.192, 19.46], [-6.551, 7.533, 19.451], [-4.544, 9.532, 19.478], [-5.014, 7.991, 21.554], [-2.33, 7.317, 21.586], [-7.014, 5.988, 21.569], [-4.339, 5.313, 21.576], [-1.661, 4.65, 21.581], [1.003, 3.979, 21.591], [-8.34, 11.327, 21.565], [-3.675, 2.639, 21.581], [-0.996, 1.977, 21.578], [-10.352, 9.318, 21.585], [-7.684, 8.657, 21.58], [-9.684, 6.652, 21.564], [-3.893, 6.863, 23.682], [-1.214, 6.174, 23.708], [-5.902, 4.873, 23.673], [-3.209, 4.192, 23.684], [-0.536, 3.524, 23.713], [2.121, 2.853, 23.668], [-7.228, 10.208, 23.689], [1.471, 5.52, 23.707], [0.126, 0.852, 23.698], [-9.237, 8.19, 23.69], [-6.549, 7.52, 23.674], [-4.552, 9.529, 23.695]]}}], "notes_on_the_results": {"notes": ["in cells 1, 2 and 3 the two interfaces together are rich in the semiconductor's anions, as the search could choose among a face's endings and add atoms; a real contact with fewer to draw on could have another barrier", "the chemical potentials given are in the middle of the range that the two crystals allow; the search could add or remove atoms at those, as if from a reservoir, and the interface energy includes what that gained; had the two crystals been their only source, with pure elements left over, the same cells would give about 2.4 J/m², or less if those elements reacted in turn", "the calculated gap is 0.2 to 0.4 eV narrower than the measured one"]}, "run_times": ["structure search with the learned potential PET-MAD, 5 runs (98 to 220 atoms): 383 to 654 s each on 16 vCPUs (AMD EPYC, Intel Xeon).", "r²SCAN relaxation in our DFT code (220 atoms): 603 s on 60 vCPUs (AMD EPYC).", "r²SCAN single point in our DFT code (220 atoms): 724 s on 60 vCPUs (AMD EPYC).", "r²SCAN relaxation in our DFT code, 2 runs (98 to 182 atoms): 172 to 607 s each on 16 vCPUs (Intel Xeon).", "r²SCAN single point in our DFT code (98 atoms): 379 s on 16 vCPUs (Intel Xeon).", "r²SCAN single point in our DFT code (182 atoms): 350 s on 60 vCPUs (AMD EPYC)."]}